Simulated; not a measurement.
{"formula": "Rb2SrV4O12", "space_group": "P4/nbm", "property": "band gap", "method": {"name": "HSE06, without phonons or spin–orbit coupling, but for the values that name the coupling", "program": "dft"}, "values": {"band_gap_eV": 4.41, "gap_type": "direct", "valence_top_at": "Γ", "conduction_bottom_at": "Γ", "least_direct_gap_eV": 4.41, "band_gap_with_spin_orbit_eV": 4.41}, "structure": {"origin_choice": 2, "cell": {"a": 11.063, "c": 5.488}, "sites": [["Rb", "4e", 0, 0, 0], ["Sr", "2a", 0.25, 0.25, 0], ["V", "8l", 0.5284, 0.25, 0.5], ["O", "8m", 0.1217, 0.8783, 0.4322], ["O", "16n", 0.0559, 0.2208, 0.261]], "relaxed_in": "r²SCAN", "starting_structure": "a calculated one from the Materials Project"}, "ground_state": {"method": "r²SCAN", "program": "dft", "energy_above_hull_meV_per_atom": 2, "band_gap_eV": 3.19, "magnetic_order": "none"}, "notes_on_the_results": {"notes": ["Spin–orbit coupling doesn't change the gap in r²SCAN on this structure, and so is taken not to change HSE06's."], "on_the_method": {"known_error": "In our tests on 35 oxides of early transition metals to which it gave over 4 eV, HSE06's gap was always wider than the measured one, mostly an edge of absorption, by 1.0 eV on average."}}, "run_times": {"this_property": ["HSE06 single point with band energies (38 atoms, 8 k-points, bands at 2 k-points): 36 s on 16 vCPUs (AMD EPYC).", "r²SCAN+SOC single point with band energies (38 atoms, 12 k-points, with a search for the band edges over many further k-points): 35 s on 16 vCPUs (AMD EPYC).", "Together these used 19 vCPU-minutes.", "Of these, the runs added for a study of the band edges with spin–orbit coupling (methods run: r²SCAN+SOC) used 9.3 vCPU-minutes.", "A calculation may also rest on runs that weren't added for it."]}}